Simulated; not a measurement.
{"formula": "C16H24Br4N2Zn", "space_group": "P1", "property": "electric field gradients and quadrupole couplings", "method": {"name": "r²SCAN+rVV10", "program": "dft", "known_error": "In our tests on 74 crystals, 83 quadrupole couplings of various elements lay typically 10% from the measured ones, and within 25% four times in five, though small ones can be far off."}, "notes": ["The gradients are for atoms at rest. Vzz is the tensor's principal value of largest size. A coupling is the size of eQVzz/h, for the isotope's tabulated quadrupole moment Q (Stone, IAEA, INDC(NDS)-0833, 2021). A site's number counts its element's sites in the structure's order.", "Our tests had no ²H, and no ¹⁴N in a molecule. Where water or a CH₃, NH₃ or NH₄ group turns, a measured coupling is an average, and can be far smaller.", "The remaining notes are on the crystal's structure and ground state.", "In a crystal of molecules, the gap in r²SCAN+rVV10 was typically 35 to 45% narrower than by G₀W₀ in our tests."], "caution": "Some of these results are doubtful; see the notes after them.", "structure": {"cell": {"a": 7.2, "b": 8.933, "c": 9.086, "alpha": 101.66, "beta": 113.76, "gamma": 95.59}, "sites": [["N", "1a", 0.0039, -0.0063, 0.0007], ["N", "1a", 0.4192, 0.812, 0.7784], ["H", "1a", 0.0525, 0.6806, 0.023], ["H", "1a", 0.0253, 0.1186, 0.5401], ["H", "1a", 0.0784, 0.1659, 0.8312], ["H", "1a", 0.1192, 0.3451, 0.2611], ["H", "1a", 0.1367, 0.5286, 0.7482], ["H", "1a", 0.2287, 0.2634, 0.5598], ["H", "1a", 0.2422, 0.3189, 0.0122], ["H", "1a", 0.3386, 0.516, 0.6844], ["H", "1a", 0.3735, 0.4863, 0.8811], ["H", "1a", 0.3677, 0.019, 0.5952], ["H", "1a", 0.3844, 0.7589, 0.6557], ["H", "1a", 0.3994, 1.0021, 0.294], ["H", "1a", 0.4119, 0.7211, 0.1135], ["H", "1a", 0.5443, 0.1765, 0.7647], ["H", "1a", 0.5673, 0.1674, 0.0376], ["H", "1a", 0.5801, 0.158, 0.3024], ["H", "1a", 0.6322, 1.016, 0.6811], ["H", "1a", 0.6575, 0.9869, 0.3599], ["H", "1a", 0.837, 0.6666, 0.0677], ["H", "1a", 0.815, 0.7018, 0.8751], ["H", "1a", 0.9841, 0.9424, 0.8816], ["H", "1a", 0.9716, 0.2911, 0.4758], ["H", "1a", 0.9744, 0.3153, 0.9125], ["H", "1a", 0.9663, 0.8893, 0.3202], ["Zn", "1a", 0.6445, 0.5833, 0.4518], ["C", "1a", -0.0073, 0.9648, 0.2479], ["C", "1a", 0.0452, 0.1268, 0.3125], ["C", "1a", 0.0572, 0.1511, 0.057], ["C", "1a", 0.0779, 0.219, 0.2146], ["C", "1a", 0.0679, 0.2029, 0.482], ["C", "1a", 0.0896, 0.2417, 0.9459], ["C", "1a", 0.3052, 0.5529, 0.7914], ["C", "1a", 0.3877, 0.7218, 0.872], ["C", "1a", 0.4294, 0.7928, 0.035], ["C", "1a", 0.4817, 0.9687, 0.8317], ["C", "1a", 0.4933, 0.9544, 0.0975], ["C", "1a", 0.5081, 0.0507, 0.7125], ["C", "1a", 0.5174, 0.0417, 0.9924], ["C", "1a", 0.5355, 0.0317, 0.2723], ["C", "1a", 0.9134, 0.7277, 0.0087], ["C", "1a", 0.9707, 0.8978, 0.0893], ["Br", "1a", 0.3126, 0.6603, 0.3799], ["Br", "1a", 0.6818, 0.4693, 0.206], ["Br", "1a", 0.68, 0.4058, 0.6218], ["Br", "1a", 0.9091, 0.8242, 0.6062]], "relaxed_in": "r²SCAN+rVV10", "starting_structure": "a measured one from the Crystallography Open Database"}, "values": {"sites": {"N1": {"Vzz_1e21_V_per_m2": -2.64, "asymmetry": 0.71, "isotope": "14N", "quadrupole_coupling_size_MHz": 1.31, "highest_NQR_line_MHz": 1.21}, "N2": {"Vzz_1e21_V_per_m2": -2.58, "asymmetry": 0.84, "isotope": "14N", "quadrupole_coupling_size_MHz": 1.28, "highest_NQR_line_MHz": 1.23}, "H1": {"Vzz_1e21_V_per_m2": 2.79, "asymmetry": 0.04, "isotope": "2H", "quadrupole_coupling_size_MHz": 0.193, "highest_NQR_line_MHz": 0.147}, "H2": {"Vzz_1e21_V_per_m2": 2.77, "asymmetry": 0.04, "isotope": "2H", "quadrupole_coupling_size_MHz": 0.191, "highest_NQR_line_MHz": 0.146}, "H3": {"Vzz_1e21_V_per_m2": 2.78, "asymmetry": 0.06, "isotope": "2H", "quadrupole_coupling_size_MHz": 0.192, "highest_NQR_line_MHz": 0.147}, "H4": {"Vzz_1e21_V_per_m2": 2.72, "asymmetry": 0.09, "isotope": "2H", "quadrupole_coupling_size_MHz": 0.188, "highest_NQR_line_MHz": 0.145}, "H5": {"Vzz_1e21_V_per_m2": 2.65, "asymmetry": 0.04, "isotope": "2H", "quadrupole_coupling_size_MHz": 0.183, "highest_NQR_line_MHz": 0.139}, "H6": {"Vzz_1e21_V_per_m2": 2.74, "asymmetry": 0.02, "isotope": "2H", "quadrupole_coupling_size_MHz": 0.189, "highest_NQR_line_MHz": 0.143}, "H7": {"Vzz_1e21_V_per_m2": 2.67, "asymmetry": 0.04, "isotope": "2H", "quadrupole_coupling_size_MHz": 0.184, "highest_NQR_line_MHz": 0.14}, "H8": {"Vzz_1e21_V_per_m2": 2.73, "asymmetry": 0.08, "isotope": "2H", "quadrupole_coupling_size_MHz": 0.189, "highest_NQR_line_MHz": 0.145}, "H9": {"Vzz_1e21_V_per_m2": 2.74, "asymmetry": 0.04, "isotope": "2H", "quadrupole_coupling_size_MHz": 0.189, "highest_NQR_line_MHz": 0.144}, "H10": {"Vzz_1e21_V_per_m2": 2.78, "asymmetry": 0.04, "isotope": "2H", "quadrupole_coupling_size_MHz": 0.192, "highest_NQR_line_MHz": 0.146}, "H11": {"Vzz_1e21_V_per_m2": 2.71, "asymmetry": 0.18, "isotope": "2H", "quadrupole_coupling_size_MHz": 0.188, "highest_NQR_line_MHz": 0.149}, "H12": {"Vzz_1e21_V_per_m2": 2.78, "asymmetry": 0.04, "isotope": "2H", "quadrupole_coupling_size_MHz": 0.192, "highest_NQR_line_MHz": 0.146}, "H13": {"Vzz_1e21_V_per_m2": 2.76, "asymmetry": 0.07, "isotope": "2H", "quadrupole_coupling_size_MHz": 0.191, "highest_NQR_line_MHz": 0.146}, "H14": {"Vzz_1e21_V_per_m2": 2.79, "asymmetry": 0.03, "isotope": "2H", "quadrupole_coupling_size_MHz": 0.193, "highest_NQR_line_MHz": 0.146}, "H15": {"Vzz_1e21_V_per_m2": 2.72, "asymmetry": 0.08, "isotope": "2H", "quadrupole_coupling_size_MHz": 0.188, "highest_NQR_line_MHz": 0.145}, "H16": {"Vzz_1e21_V_per_m2": 2.74, "asymmetry": 0.03, "isotope": "2H", "quadrupole_coupling_size_MHz": 0.189, "highest_NQR_line_MHz": 0.144}, "H17": {"Vzz_1e21_V_per_m2": 2.67, "asymmetry": 0.04, "isotope": "2H", "quadrupole_coupling_size_MHz": 0.185, "highest_NQR_line_MHz": 0.14}, "H18": {"Vzz_1e21_V_per_m2": 2.71, "asymmetry": 0.04, "isotope": "2H", "quadrupole_coupling_size_MHz": 0.188, "highest_NQR_line_MHz": 0.142}, "H19": {"Vzz_1e21_V_per_m2": 2.7, "asymmetry": 0.05, "isotope": "2H", "quadrupole_coupling_size_MHz": 0.186, "highest_NQR_line_MHz": 0.142}, "H20": {"Vzz_1e21_V_per_m2": 2.75, "asymmetry": 0.04, "isotope": "2H", "quadrupole_coupling_size_MHz": 0.19, "highest_NQR_line_MHz": 0.144}, "H21": {"Vzz_1e21_V_per_m2": 2.79, "asymmetry": 0.17, "isotope": "2H", "quadrupole_coupling_size_MHz": 0.193, "highest_NQR_line_MHz": 0.153}, "H22": {"Vzz_1e21_V_per_m2": 2.7, "asymmetry": 0.03, "isotope": "2H", "quadrupole_coupling_size_MHz": 0.186, "highest_NQR_line_MHz": 0.141}, "H23": {"Vzz_1e21_V_per_m2": 2.71, "asymmetry": 0.04, "isotope": "2H", "quadrupole_coupling_size_MHz": 0.187, "highest_NQR_line_MHz": 0.142}, "H24": {"Vzz_1e21_V_per_m2": 2.75, "asymmetry": 0.07, "isotope": "2H", "quadrupole_coupling_size_MHz": 0.19, "highest_NQR_line_MHz": 0.146}, "Zn": {"Vzz_1e21_V_per_m2": 1.94, "asymmetry": 0.35, "isotope": "67Zn", "quadrupole_coupling_size_MHz": 5.72, "highest_NQR_line_MHz": 1.68}, "C1": {"Vzz_1e21_V_per_m2": 2.46, "asymmetry": 0.17}, "C2": {"Vzz_1e21_V_per_m2": 4.54, "asymmetry": 0.06}, "C3": {"Vzz_1e21_V_per_m2": -3.43, "asymmetry": 0.72}, "C4": {"Vzz_1e21_V_per_m2": 2.67, "asymmetry": 0.25}, "C5": {"Vzz_1e21_V_per_m2": 1.02, "asymmetry": 0.35}, "C6": {"Vzz_1e21_V_per_m2": 1.3, "asymmetry": 0.11}, "C7": {"Vzz_1e21_V_per_m2": 1.32, "asymmetry": 0.28}, "C8": {"Vzz_1e21_V_per_m2": -3.52, "asymmetry": 0.84}, "C9": {"Vzz_1e21_V_per_m2": 2.41, "asymmetry": 0.19}, "C10": {"Vzz_1e21_V_per_m2": -3.38, "asymmetry": 0.8}, "C11": {"Vzz_1e21_V_per_m2": 4.66, "asymmetry": 0.06}, "C12": {"Vzz_1e21_V_per_m2": 1.21, "asymmetry": 0.33}, "C13": {"Vzz_1e21_V_per_m2": 2.45, "asymmetry": 0.21}, "C14": {"Vzz_1e21_V_per_m2": 1.07, "asymmetry": 0.62}, "C15": {"Vzz_1e21_V_per_m2": 1.4, "asymmetry": 0.53}, "C16": {"Vzz_1e21_V_per_m2": -3.51, "asymmetry": 0.75}, "Br1": {"Vzz_1e21_V_per_m2": 19.3, "asymmetry": 0.42, "Vzz_axis": "towards a neighbouring Zn", "isotope": "79Br", "quadrupole_coupling_size_MHz": 144, "highest_NQR_line_MHz": 74.3}, "Br2": {"Vzz_1e21_V_per_m2": 23.3, "asymmetry": 0.02, "Vzz_axis": "towards a neighbouring Zn", "isotope": "79Br", "quadrupole_coupling_size_MHz": 174, "highest_NQR_line_MHz": 87.1}, "Br3": {"Vzz_1e21_V_per_m2": 23.6, "asymmetry": 0.1, "Vzz_axis": "towards a neighbouring Zn", "isotope": "79Br", "quadrupole_coupling_size_MHz": 176, "highest_NQR_line_MHz": 88.1}, "Br4": {"Vzz_1e21_V_per_m2": 19.5, "asymmetry": 0.33, "Vzz_axis": "towards a neighbouring Zn", "isotope": "79Br", "quadrupole_coupling_size_MHz": 146, "highest_NQR_line_MHz": 74.2}}}, "ground_state": {"method": "r²SCAN+rVV10", "program": "dft", "energy_above_hull_meV_per_atom": 84, "magnetic_order": "none"}, "notes_on_the_results": {"notes": ["By Löwdin's projections, Br2's p orbital along the axis of Vzz holds 1.79 electrons, and the two across it 1.95 each on average; Br3's p orbital along the axis of Vzz holds 1.78 electrons, and the two across it 1.95 each on average; Br4's p orbital along the axis of Vzz holds 1.81 electrons, and the two across it 1.94 each on average. These counts move charge from anions to cations, so they compare only between sites with like neighbours, and to about 0.03 electron. In our tests an imbalance of under 0.2 electron followed the gradient poorly.", "Where the asymmetry is near 1, Vzz's sign and axis say little.", "The remaining notes are on the crystal's structure and ground state.", "Its volume ends 6% smaller than in the measured structure from which it began. The calculation leaves out thermal and zero-point expansion."]}, "run_times": {"this_property": ["r²SCAN+rVV10 single point with electric field gradients (47 atoms, 80 k-points): 66 s on 16 vCPUs (AMD EPYC).", "r²SCAN+rVV10 single point (47 atoms, 80 k-points): 55 s on 16 vCPUs (Intel Xeon).", "Together these used 32 vCPU-minutes."]}}